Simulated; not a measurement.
{"series": "recombinative desorption, as the cover of the other sites changes (reaction: F* + H* → HF(g); crystal: Ge; face: (001)-2×1; at neighbouring atoms of two dimers in one row (Ge–F and Ge–H))", "what_changes": "the cover of the other sites", "about": "These values are gathered from the members' own records, and the series may have further members that aren't given here. A pair of members is compared in the methods that have both. The methods disagree on it if two put it in opposite orders, each by more than any stated margin, and it's otherwise too close to tell if one is within that margin. Signs are counted likewise. A percentage is null where the mean size is within the margin. Agreement between methods doesn't show that they're right.", "quantities": [{"quantity": "the barrier from the lowest earlier minimum on the surface to the saddle, in eV", "methods_and_checks": [{"for": ["H"], "about": "Plane-wave PAW DFT on slabs in the DFT code, with no zero-point terms. A learned potential proposed the structures, r²SCAN+rVV10 converged them, and any other method is a single point on those. This sort of step missed our check against measurements. Against 6 measured barriers to the desorption of H₂ from Si, Ge and diamond, and of HCl and HBr from Ge, with zero-point terms added and the lowest of our mechanisms for each, r²SCAN+rVV10 was off by 0.33 eV on average (15% of their mean size), and too high in 4. On the same structures the error was 0.34 eV (15%) in HSE06-D3(BJ), 0.43 eV (19%) in rev-vdW-DF2, 0.49 eV (21%) in RPBE. Of 8 differences over 0.3 eV between those cases, r²SCAN+rVV10 had the right sign in 8, and was off by 0.63 eV (39%) on average. Most of the references rest on desorption peaks with an assumed prefactor, and are uncertain by about 15%. The largest misses, on diamond, are each for one mechanism. RPBE has no dispersion term, so can put a state that dispersion binds, as it does a large adsorbed molecule, far too high. The methods' agreement is therefore also counted without it. A value “on a cluster” is a hybrid's on the slab, corrected to the named method on a cluster that is cut from it, and so isn't independent of that hybrid's."}, {"for": ["none"], "about": "Plane-wave PAW DFT on slabs in the DFT code, with no zero-point terms. A learned potential proposed the structures, r²SCAN+rVV10 converged them, and any other method is a single point on those. This sort of step missed our check against measurements. Against 6 measured barriers to the desorption of H₂ from Si, Ge and diamond, and of HCl and HBr from Ge, with zero-point terms added and the lowest of our mechanisms for each, r²SCAN+rVV10 was off by 0.33 eV on average (15% of their mean size), and too high in 4. On the same structures the error was 0.34 eV (15%) in HSE06-D3(BJ), 0.43 eV (19%) in rev-vdW-DF2, 0.49 eV (21%) in RPBE. Of 8 differences over 0.3 eV between those cases, r²SCAN+rVV10 had the right sign in 8, and was off by 0.63 eV (39%) on average. Most of the references rest on desorption peaks with an assumed prefactor, and are uncertain by about 15%. The largest misses, on diamond, are each for one mechanism. RPBE has no dispersion term, so can put a state that dispersion binds, as it does a large adsorbed molecule, far too high. The methods' agreement is therefore also counted without it."}], "members": [{"member": "H", "r²SCAN+rVV10": 1.88, "HSE06-D3(BJ)": 1.94, "rev-vdW-DF2": 1.57, "RPBE": 1.67, "ωB97M-V on a cluster": 2.08}, {"member": "none", "r²SCAN+rVV10": 1.67, "HSE06-D3(BJ)": 1.73, "rev-vdW-DF2": 1.39, "RPBE": 1.47}], "agreement": {"margin": 0.03, "all methods but RPBE and ωB97M-V on a cluster": {"on_each_member's_sign": {"agree": 2, "disagree": 0}, "on_each_pair's_order": {"agree": 1, "disagree": 0}}, "all methods": {"on_each_member's_sign": {"agree": 2, "disagree": 0}, "on_each_pair's_order": {"agree": 1, "disagree": 0}}, "HSE06-D3(BJ) against r²SCAN+rVV10": {"on_each_member's_sign": {"agree": 2, "disagree": 0}, "on_each_pair's_order": {"agree": 1, "disagree": 0}, "mean_difference": 0.06, "mean_absolute_difference_as_percent_of_the_mean_size": 3.4, "mean_absolute_difference_in_changes_between_members_as_percent_of_their_mean_size": 0.0}, "rev-vdW-DF2 against r²SCAN+rVV10": {"on_each_member's_sign": {"agree": 2, "disagree": 0}, "on_each_pair's_order": {"agree": 1, "disagree": 0}, "mean_difference": -0.295, "mean_absolute_difference_as_percent_of_the_mean_size": 16.6, "mean_absolute_difference_in_changes_between_members_as_percent_of_their_mean_size": 14.3}, "RPBE against r²SCAN+rVV10": {"on_each_member's_sign": {"agree": 2, "disagree": 0}, "on_each_pair's_order": {"agree": 1, "disagree": 0}, "mean_difference": -0.205, "mean_absolute_difference_as_percent_of_the_mean_size": 11.5, "mean_absolute_difference_in_changes_between_members_as_percent_of_their_mean_size": 4.8}}}, {"quantity": "the largest rise on the whole way from the reactants to the products, any desorption included, in eV", "methods_and_checks": [{"for": ["H"], "about": "Plane-wave PAW DFT on slabs in the DFT code, with no zero-point terms. A learned potential proposed the structures, r²SCAN+rVV10 converged them, and any other method is a single point on those. This sort of step missed our check against measurements. Against 6 measured barriers to the desorption of H₂ from Si, Ge and diamond, and of HCl and HBr from Ge, with zero-point terms added and the lowest of our mechanisms for each, r²SCAN+rVV10 was off by 0.33 eV on average (15% of their mean size), and too high in 4. On the same structures the error was 0.34 eV (15%) in HSE06-D3(BJ), 0.43 eV (19%) in rev-vdW-DF2, 0.49 eV (21%) in RPBE. Of 8 differences over 0.3 eV between those cases, r²SCAN+rVV10 had the right sign in 8, and was off by 0.63 eV (39%) on average. Most of the references rest on desorption peaks with an assumed prefactor, and are uncertain by about 15%. The largest misses, on diamond, are each for one mechanism. RPBE has no dispersion term, so can put a state that dispersion binds, as it does a large adsorbed molecule, far too high. The methods' agreement is therefore also counted without it. A value “on a cluster” is a hybrid's on the slab, corrected to the named method on a cluster that is cut from it, and so isn't independent of that hybrid's."}, {"for": ["none"], "about": "Plane-wave PAW DFT on slabs in the DFT code, with no zero-point terms. A learned potential proposed the structures, r²SCAN+rVV10 converged them, and any other method is a single point on those. This sort of step missed our check against measurements. Against 6 measured barriers to the desorption of H₂ from Si, Ge and diamond, and of HCl and HBr from Ge, with zero-point terms added and the lowest of our mechanisms for each, r²SCAN+rVV10 was off by 0.33 eV on average (15% of their mean size), and too high in 4. On the same structures the error was 0.34 eV (15%) in HSE06-D3(BJ), 0.43 eV (19%) in rev-vdW-DF2, 0.49 eV (21%) in RPBE. Of 8 differences over 0.3 eV between those cases, r²SCAN+rVV10 had the right sign in 8, and was off by 0.63 eV (39%) on average. Most of the references rest on desorption peaks with an assumed prefactor, and are uncertain by about 15%. The largest misses, on diamond, are each for one mechanism. RPBE has no dispersion term, so can put a state that dispersion binds, as it does a large adsorbed molecule, far too high. The methods' agreement is therefore also counted without it."}], "members": [{"member": "H", "r²SCAN+rVV10": 2.05, "HSE06-D3(BJ)": 1.94, "rev-vdW-DF2": 1.59, "RPBE": 1.67, "ωB97M-V on a cluster": 2.09}, {"member": "none", "r²SCAN+rVV10": 1.67, "HSE06-D3(BJ)": 1.73, "rev-vdW-DF2": 1.39, "RPBE": 1.47}], "agreement": {"margin": 0.03, "all methods but RPBE and ωB97M-V on a cluster": {"on_each_member's_sign": {"agree": 2, "disagree": 0}, "on_each_pair's_order": {"agree": 1, "disagree": 0}}, "all methods": {"on_each_member's_sign": {"agree": 2, "disagree": 0}, "on_each_pair's_order": {"agree": 1, "disagree": 0}}, "HSE06-D3(BJ) against r²SCAN+rVV10": {"on_each_member's_sign": {"agree": 2, "disagree": 0}, "on_each_pair's_order": {"agree": 1, "disagree": 0}, "mean_difference": -0.025, "mean_absolute_difference_as_percent_of_the_mean_size": 4.6, "mean_absolute_difference_in_changes_between_members_as_percent_of_their_mean_size": 44.7}, "rev-vdW-DF2 against r²SCAN+rVV10": {"on_each_member's_sign": {"agree": 2, "disagree": 0}, "on_each_pair's_order": {"agree": 1, "disagree": 0}, "mean_difference": -0.37, "mean_absolute_difference_as_percent_of_the_mean_size": 19.9, "mean_absolute_difference_in_changes_between_members_as_percent_of_their_mean_size": 47.4}, "RPBE against r²SCAN+rVV10": {"on_each_member's_sign": {"agree": 2, "disagree": 0}, "on_each_pair's_order": {"agree": 1, "disagree": 0}, "mean_difference": -0.29, "mean_absolute_difference_as_percent_of_the_mean_size": 15.6, "mean_absolute_difference_in_changes_between_members_as_percent_of_their_mean_size": 47.4}}}, {"quantity": "the reaction energy, in eV", "methods_and_checks": [{"for": ["H"], "about": "Plane-wave PAW DFT on slabs in the DFT code, with no zero-point terms. A learned potential proposed the structures, r²SCAN+rVV10 converged them, and any other method is a single point on those. This sort of step missed our check against measurements. Against 6 measured barriers to the desorption of H₂ from Si, Ge and diamond, and of HCl and HBr from Ge, with zero-point terms added and the lowest of our mechanisms for each, r²SCAN+rVV10 was off by 0.33 eV on average (15% of their mean size), and too high in 4. On the same structures the error was 0.34 eV (15%) in HSE06-D3(BJ), 0.43 eV (19%) in rev-vdW-DF2, 0.49 eV (21%) in RPBE. Of 8 differences over 0.3 eV between those cases, r²SCAN+rVV10 had the right sign in 8, and was off by 0.63 eV (39%) on average. Most of the references rest on desorption peaks with an assumed prefactor, and are uncertain by about 15%. The largest misses, on diamond, are each for one mechanism. RPBE has no dispersion term, so can put a state that dispersion binds, as it does a large adsorbed molecule, far too high. The methods' agreement is therefore also counted without it. A value “on a cluster” is a hybrid's on the slab, corrected to the named method on a cluster that is cut from it, and so isn't independent of that hybrid's."}, {"for": ["none"], "about": "Plane-wave PAW DFT on slabs in the DFT code, with no zero-point terms. A learned potential proposed the structures, r²SCAN+rVV10 converged them, and any other method is a single point on those. This sort of step missed our check against measurements. Against 6 measured barriers to the desorption of H₂ from Si, Ge and diamond, and of HCl and HBr from Ge, with zero-point terms added and the lowest of our mechanisms for each, r²SCAN+rVV10 was off by 0.33 eV on average (15% of their mean size), and too high in 4. On the same structures the error was 0.34 eV (15%) in HSE06-D3(BJ), 0.43 eV (19%) in rev-vdW-DF2, 0.49 eV (21%) in RPBE. Of 8 differences over 0.3 eV between those cases, r²SCAN+rVV10 had the right sign in 8, and was off by 0.63 eV (39%) on average. Most of the references rest on desorption peaks with an assumed prefactor, and are uncertain by about 15%. The largest misses, on diamond, are each for one mechanism. RPBE has no dispersion term, so can put a state that dispersion binds, as it does a large adsorbed molecule, far too high. The methods' agreement is therefore also counted without it."}], "members": [{"member": "H", "r²SCAN+rVV10": 2.05, "HSE06-D3(BJ)": 1.89, "rev-vdW-DF2": 1.59, "RPBE": 1.41, "ωB97M-V on a cluster": 2.09}, {"member": "none", "r²SCAN+rVV10": 1.4, "HSE06-D3(BJ)": 1.17, "rev-vdW-DF2": 1.05, "RPBE": 0.82}], "agreement": {"margin": 0.03, "all methods but RPBE and ωB97M-V on a cluster": {"on_each_member's_sign": {"agree": 2, "disagree": 0}, "on_each_pair's_order": {"agree": 1, "disagree": 0}}, "all methods": {"on_each_member's_sign": {"agree": 2, "disagree": 0}, "on_each_pair's_order": {"agree": 1, "disagree": 0}}, "HSE06-D3(BJ) against r²SCAN+rVV10": {"on_each_member's_sign": {"agree": 2, "disagree": 0}, "on_each_pair's_order": {"agree": 1, "disagree": 0}, "mean_difference": -0.195, "mean_absolute_difference_as_percent_of_the_mean_size": 11.3, "mean_absolute_difference_in_changes_between_members_as_percent_of_their_mean_size": 10.8}, "rev-vdW-DF2 against r²SCAN+rVV10": {"on_each_member's_sign": {"agree": 2, "disagree": 0}, "on_each_pair's_order": {"agree": 1, "disagree": 0}, "mean_difference": -0.405, "mean_absolute_difference_as_percent_of_the_mean_size": 23.5, "mean_absolute_difference_in_changes_between_members_as_percent_of_their_mean_size": 16.9}, "RPBE against r²SCAN+rVV10": {"on_each_member's_sign": {"agree": 2, "disagree": 0}, "on_each_pair's_order": {"agree": 1, "disagree": 0}, "mean_difference": -0.61, "mean_absolute_difference_as_percent_of_the_mean_size": 35.4, "mean_absolute_difference_in_changes_between_members_as_percent_of_their_mean_size": 9.2}}}]}